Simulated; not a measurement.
{"film": "amorphous In–Ga–Zn oxide (In:Ga:Zn = 1:3:6)", "defect": "one added F", "series": "Added F atoms in amorphous In–Ga–Zn oxide (In:Ga:Zn = 1:3:6), from site to site", "method": "Plane-wave PAW DFT in our DFT code, at the one k-point (¼, ¼, ¼) and at the film's own fixed lattice. r²SCAN found the structures, with the middle of a smooth cutoff at 330 eV in the searches and then at 540 eV. HSE06, DD-PBE0 and HISS are single points at those structures, at 510 eV. DD-PBE0 has 1/ε∞ = 0.288 of exact exchange, by the film's calculated ε∞, and HISS is a double range-separated hybrid. An even number of electrons was relaxed without spin, and then tested for a lower magnetic state in r²SCAN, but not in the hybrids. \"HSE06, relaxed\" is no single point, but has each structure converged again in HSE06. At each charge DFT relaxed starting structures about the site. Where a first round of those gave a form of the wanted sort, with an even number of electrons, a learned potential proposed more. The lowest form of that sort was taken, which needn't be the lowest in the cell. Where hops were searched, it then settled, step by step, into any lower minimum that it reaches with its charge kept, either over less than 0.2 eV or, if that minimum is no hop away, by a way no higher than its lowest hop. The film wasn't annealed about it. Only the ion F⁻ was searched, between the film's atoms or in the place of an O that it pushes out. The first starts lay within about 3.5 Å of the chosen O, and were followed wherever they relaxed to. A formation energy has the Fermi level at the same method's conduction edge, counts F from ½F₂ at rest, and has Kumagai and Oba's correction for a charge's images. The edges are from a 2×2×2 mesh through Γ. Electrons that spread over more than a quarter of the atoms are the band's, and give no value. Atoms' charges and spins, lengths and harmonic wavenumbers are r²SCAN's, the last with all but the defect's own atoms held. A free energy adds the ideal gases, those atoms' modes and an O₂'s spin states, less the chosen O's three modes for each O of the film that those atoms include or replace, and no other change in the film's vibrations or edges. To see whether the glass itself had relaxed, each of r²SCAN's forms was undone and relaxed, which can miss a gain. A form one hop away wasn't, and may include one. It's the end of a hop that was recorded, and others may end lower. In, Ga and Zn count as bonded to O, F or N within 2.65, 2.35 and 2.5 Å, and to Cl within 0.35 more. Two anions are bonded within 2.1 Å, or 2.3 with Cl. A metal's count of O leaves out an added O₂. Its bond to O is broken or made if it passes that length by 0.15 Å on both sides. Coordinates are in Å from the middle of the defect's anions, or from the O that has most of a lone hole, as are a form's distances to the chosen site and to other forms. The film's change leaves out any atom that is added or taken out, with its bonds.", "film's_making": "The film is modelled by 8 cubic, periodic and stoichiometric cells of 154 atoms, with no surface and no hydrogen of their own. A learned potential cooled each from a melt, at 10 K/ps from 1,900 to 700 K, at no pressure. r²SCAN relaxed the cells to zero pressure, though a cube keeps a shear stress of about 1 GPa, and aged them: it put a vacancy (neutral, and +2) or a proton at each O, or a hydride beside each metal atom, relaxed, undid that and relaxed again, and kept any form that was over 0.04 eV lower with no O–O or metal–metal bond. A wider search can still find lower ones. A sputtered or ALD film isn't made so, and its structure may differ.", "known_errors": "At 30 sites of ten such defects in three compositions, r²SCAN's search was repeated with up to twice the starts and other random shakes. Of their 55 forms, 51 kept their energy within 0.05 eV. The other four differed by 0.3 to 0.5 eV (20 to 35% of r²SCAN's mean gap), two each way, so a search can miss a lower form. In cells four times as large, relaxed again in r²SCAN at the lower cutoff and with no new search, 55 formation energies moved by 0.13 eV, and 39 levels by 0.12 (root mean squares; both about 9% of that gap). Those of charged added O, of two holes and of two trapped electrons moved by up to 0.5. At the same structures, 16 r²SCAN levels differed in VASP by 0.04 eV, and 47 formation energies by 0.08 (root mean squares; 3 and 6% of that gap).", "lab_check": "No energy or level of this defect in an amorphous film was compared with a measurement, so those and their trends with composition are unchecked. In crystals, the enthalpies of making ZnF₂ and GaF₃ from their metals' oxides and F₂, with O₂ given off, were compared with measured ones, at 298 K and with r²SCAN's harmonic modes. HSE06's were 2.5% off (0.05 eV for each F; a root mean square), within our bar of 0.2 eV, r²SCAN's and DD-PBE0's 3%, and HISS's 6%. HSE06's gap of amorphous InGaZnO₄ is 21% under measured ones, and DD-PBE0's and HISS's are 8 to 9% over.", "cell": {"atoms": "In7 Ga21 Zn42 O84", "side_Å": 12.48, "film's_density_g/cm³": 5.44}, "site": "cell 8, site 132, an O that was chosen at random, apart from its cell's others", "cell's_gap_eV": {"r²SCAN": 1.4, "HSE06": 2.58, "DD-PBE0": 3.66, "HISS": 3.5, "HSE06, relaxed": 2.62}, "calculated_static_permittivity_in_the_correction": 11.7, "charges": [{"charge": "−1", "starting_structures": "45", "it_is": "a fluoride ion", "its_anions": [{"atom": "F", "its_metals_(and_how_many_O_each_has)": "Zn at 2.06 Å (4 O), Zn at 2.09 Å (4 O), Zn at 2.23 Å (4 O)", "Bader_charge_e": -0.81}], "from_the_chosen_site_Å": 5.05, "film's_change": {"furthest_move": "Zn by 0.17 Å"}, "atoms_within_3.5_Å_xyz": "F 0.00 0.00 0.00; Zn -1.22 -0.05 -1.66; Zn 1.95 0.76 0.13; Zn 0.97 -1.96 -0.45; Zn -0.44 0.39 2.45; O 1.29 1.22 1.98; O -0.01 -1.54 -2.19; O -2.65 0.64 -0.41; O 2.63 -1.03 0.10; O -1.95 -0.77 2.11; O 0.22 -2.88 1.11; O -0.73 1.67 -2.55; Zn -1.99 2.46 0.17; O 2.02 2.01 -1.40; O -1.28 2.23 2.09; O -0.30 3.30 -0.21; Ga 0.45 2.82 -1.81", "its_own_atoms'_wavenumbers_cm⁻¹": [359, 247, 186], "formation_energy_eV": {"r²SCAN": -3.6, "HSE06": -3.62, "DD-PBE0": -4.14, "HISS": -4.26, "HSE06, relaxed": -3.64}, "of_which_the_images'_correction_in_r²SCAN_eV": 0.13, "to_add_for_a_free_energy_eV": {"against": "1 bar of F₂", "100 °C": 0.32, "250 °C": 0.44}}], "note_on_the_runs": "A run of rough relaxations has up to four, with the time of all and the steps of the longest.", "run_times": ["rough r²SCAN relaxations of a search, in our DFT code, 13 runs (154 to 155 atoms): 94 to 1,670 s each on 4 vCPUs (AMD EPYC, Intel Xeon).", "relaxations with a learned potential, and not DFT (155 atoms): 6 s on one shared H100.", "r²SCAN relaxation and single point, in our DFT code (155 atoms): 322 s on 8 vCPUs (Intel Xeon).", "single points in HSE06, DD-PBE0, HISS, with the search for lower states, in our DFT code (155 atoms): 68 s on one H100.", "HSE06 relaxation and single point, in our DFT code (155 atoms): 22 s on one H100.", "r²SCAN force constants by finite differences, in our DFT code, 2 runs (154 to 155 atoms): 172 to 228 s each on 8 vCPUs (AMD EPYC).", "the molecule F₂ in each method, with its modes, in our DFT code (2 atoms): 238 s on 8 vCPUs (AMD EPYC 9755).", "rough r²SCAN relaxations of a search, in our DFT code (154 atoms): 61 s on 8 vCPUs (AMD EPYC).", "r²SCAN relaxation and single point, in our DFT code (154 atoms): 11 s on one H200.", "single points in HSE06, DD-PBE0, HISS, with the search for lower states, in our DFT code (154 atoms): 34 s on one H200.", "HSE06 relaxation and single point, in our DFT code (154 atoms): 21 s on one H200.", "single points in r²SCAN, HSE06, DD-PBE0, HISS, with the search for lower states, in our DFT code (154 atoms): 93 s on one H200.", "single points in HSE06, with the search for lower states, in our DFT code (154 atoms): 31 s on one H200."]}